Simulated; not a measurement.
{"formula": "C11H9N5O", "space_group": "P2_1", "property": "Bader charges", "method": {"name": "r²SCAN+rVV10, with Bader's analysis of the density", "program": "our DFT code", "known_error": "In our tests on over 100 crystals, our DFT code's and VASP's mean charges of an element differed by 0.01 e in the median, and by about 0.3 e at most, in perchlorates, where our DFT code's match a calculation with all the electrons."}, "notes": ["Sites are numbered by element in the order of the structure's list, and are given only where an element's atoms differ by 0.05 e or more.", "A Bader charge is not an oxidation state: in a salt it's usually smaller, and in an alloy it also counts how the atoms share the space.", "Our own script averages the atoms' charges, and gives any maximum of the density on a bond between two like atoms of a non-metal or metalloid to those atoms.", "The remaining notes are on the crystal's structure and ground state.", "In a crystal of molecules, the gap in r²SCAN+rVV10 was typically 35 to 45% narrower than by G₀W₀ in our tests."], "structure": {"cell": {"a": 4.536, "b": 18.924, "c": 5.8, "beta": 101.52}, "sites": [["C", "2a", 0.0479, 0, 0.343], ["C", "2a", 0.0551, 0.9612, 0.5483], ["C", "2a", 0.1395, 0.2018, 0.7764], ["C", "2a", 0.1161, 0.7317, 0.3657], ["C", "2a", 0.1389, 0.4044, 0.4552], ["C", "2a", 0.1188, 0.6575, 0.6606], ["C", "2a", 0.1892, 0.2431, 0.9833], ["C", "2a", 0.1556, 0.4798, 0.8587], ["C", "2a", 0.2467, 0.0637, 0.3445], ["C", "2a", 0.275, 0.1415, 0.6935], ["C", "2a", 0.3416, 0.4223, 0.8457], ["H", "2a", 0.133, 0.3723, 0.2988], ["H", "2a", 0.2113, 0.9755, 0.7086], ["H", "2a", 0.174, 0.509, 1.022], ["H", "2a", 0.2079, 0.6372, 0.8363], ["H", "2a", 0.2616, 0.0795, 0.1661], ["H", "2a", 0.3661, 0.2391, 0.1387], ["H", "2a", 0.3839, 0.82, 0.299], ["H", "2a", 0.4719, 0.053, 0.445], ["H", "2a", 0.5026, 0.4044, 0.9993], ["O", "2a", 0.4883, 0.1061, 0.7985], ["N", "2a", 0.0183, 0.7933, 0.0323], ["N", "2a", 0.1305, 0.1236, 0.4606], ["N", "2a", 0.203, 0.7856, 0.2452], ["N", "2a", 0.2527, 0.7104, 0.5833], ["N", "2a", 0.3359, 0.3854, 0.649]], "relaxed_in": "r²SCAN+rVV10", "starting_structure": "a measured one from the Crystallography Open Database"}, "values": {"mean_charges_e": {"C": 0.49, "H": 0.15, "O": -1.25, "N": -1.1}, "charges_of_unlike_sites_e": {"C1": -0.02, "C2": -0.04, "C3": -0.02, "C4": 1.05, "C5": 0.54, "C6": 1.17, "C7": 0.51, "C8": -0.04, "C9": 0.33, "C10": 1.38, "C11": 0.56, "H1": 0.12, "H2": 0.07, "H3": 0.09, "H4": 0.14, "H5": 0.07, "H6": 0.16, "H7": 0.54, "H8": 0.1, "H9": 0.07, "N1": -0.72, "N2": -1.26, "N3": -0.9, "N4": -1.32, "N5": -1.32}, "mean_basin_volumes_Å3": {"C": 9.1, "H": 5.8, "O": 18.4, "N": 14.0}}, "ground_state": {"method": "r²SCAN+rVV10", "program": "our DFT code", "energy_above_hull_meV_per_atom": 221, "magnetic_order": "none"}, "run_times": {"this_property": ["Our DFT code, r²SCAN+rVV10 single point with Bader charges (52 atoms, 96 k-points): 83 s on 16 vCPUs (Intel Xeon)."]}}